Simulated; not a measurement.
{"formula": "MgFeRh2", "space_group": "P4/mmm", "property": "orbital make-up of the electronic states", "method": {"name": "r²SCAN, with Löwdin's projections of the states", "program": "our DFT code", "known_error": "In our tests on 61 crystals, our DFT code and VASP agreed within 0.05 eV on a centre and 1 point on a share nine times in ten, but another choice of orbitals often changes a share by 10 to 60% of itself, and typically moves a centre by 0.1 eV, or by 0.3 for an early metal's d and 0.7 for a metal's p."}, "notes": ["Our DFT code projects the states on free atoms' orbitals, made orthogonal by Löwdin's method, and our own script averages over energy, so counts and shares are approximate.", "A shell's centre is the mean energy of the middle 80% of its filled states, over all its element's atoms, and its marks are the means around their 10% and 90% points. Its count includes its share of the bonds, so a formally empty shell has one too.", "Energies are from the Fermi level, and states are counted down to −12 eV. A shell may have gaps between its marks, so its centre is a mean and needn't be a level. Weight in a distant band can pull a mark far out, and the centre too.", "Densities of states are of both spins, and are converged to about 5%, except beside narrow peaks and in dips. Those at the Fermi level are averaged over about 0.1 eV, so beside a steep edge they take in its tail.", "The rest of the states lies in shells that aren't named, such as most elements' outer s, or in no orbital, as between the atoms. Most metals' empty p shells aren't projected on, so their neighbours' counts and shares take in part of that weight.", "The remaining notes are on the crystal's structure and ground state.", "r²SCAN can give a metal moments that are too large, or that the real one lacks, and can choose the wrong order."], "structure": {"cell": {"a": 3.023, "c": 6.15}, "sites": [["Mg", "1a", 0, 0, 0], ["Fe", "1b", 0, 0, 0.5], ["Rh", "2h", 0.5, 0.5, 0.2662]], "relaxed_in": "r²SCAN", "starting_structure": "a calculated one from the Open Quantum Materials Database"}, "values": {"filled_shells": {"Fe 3d": {"electrons_per_atom": 6.4, "centre_eV": -3.56, "lower_mark_eV": -5.1, "upper_mark_eV": -1.1}, "Rh 4d": {"electrons_per_atom": 8.6, "centre_eV": -2.26, "lower_mark_eV": -4.3, "upper_mark_eV": -0.7}}, "states_at_the_fermi_level_per_eV_per_atom": 0.29, "mean_states_per_eV_per_atom_in_ranges_from_the_fermi_level": {"−1.5 to 0 eV": 1.16, "−0.3 to 0 eV": 0.47, "0 to 0.3 eV": 0.2, "0 to 1.5 eV": 0.52}, "shares_at_the_fermi_level_percent": {"Rh 4d": 47, "Fe 3d": 15, "the rest": 38}, "states_at_the_fermi_level_per_eV_per_atom_of_its_element": {"Fe 3d": 0.17, "Rh 4d": 0.27}}, "ground_state": {"method": "r²SCAN", "program": "our DFT code", "energy_above_hull_meV_per_atom": 0, "magnetic_order": "ferromagnetic"}, "notes_on_the_results": {"notes": ["Within 1.5 eV of the Fermi level the density of states, per eV and atom and averaged over about 0.1 eV, is highest (1.58) at −0.95 eV. Within 1.5 eV of the Fermi level it is lowest (0.14) at +0.55 eV."]}, "run_times": {"this_property": ["Our DFT code, r²SCAN single point with density of states (4 atoms, 864 k-points, 5,324-point k-mesh for the density of states, spin-polarised): 39 s on 4 vCPUs (AMD EPYC)."]}}